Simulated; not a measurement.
{"formula": "C5H11F4N2P", "space_group": "P-1", "property": "band gap", "method": {"name": "HSE06, without phonons or spin–orbit coupling, but for the values that name the coupling", "program": "dft", "known_error": "In our tests on crystals of molecules or rare-gas atoms, HSE06's gap was 2 to 4.6 eV narrower than our G₀W₀'s and 3.8 narrower than one measured band gap, though 0.3 above one edge of absorption."}, "notes": ["Coordinates of k are in the reciprocal axes of the conventional cell."], "structure": {"cell": {"a": 7.147, "b": 7.329, "c": 8.393, "alpha": 75.88, "beta": 77.75, "gamma": 62.92}, "sites": [["C", "2i", 0.0632, 0.4501, 0.2526], ["C", "2i", 0.1027, 0.2019, 0.722], ["C", "2i", 0.2283, 0.659, 0.612], ["C", "2i", 0.2633, 0.6695, 0.1307], ["C", "2i", 0.2537, 0.3025, 0.6441], ["H", "2i", 0.0629, 0.1421, 0.6332], ["H", "2i", 0.1158, 0.8201, 0.607], ["H", "2i", 0.161, 0.0775, 0.8262], ["H", "2i", 0.2264, 0.7573, 0.0074], ["H", "2i", 0.2863, 0.7654, 0.1989], ["H", "2i", 0.3158, 0.6365, 0.4894], ["H", "2i", 0.3111, 0.2864, 0.5148], ["H", "2i", 0.3395, 0.6204, 0.6996], ["H", "2i", 0.4061, 0.5281, 0.1208], ["H", "2i", 0.3898, 0.2433, 0.7123], ["H", "2i", 0.4069, 0.0154, 0.1199], ["P", "2i", 0.262, 0.1984, 0.1774], ["N", "2i", 0.0875, 0.6248, 0.2186], ["N", "2i", 0.123, 0.5224, 0.6589], ["F", "2i", 0.0655, 0.1818, 0.1191], ["F", "2i", 0.2264, 0.0656, 0.3621], ["F", "2i", 0.2929, 0.3375, -0.0039], ["F", "2i", 0.454, 0.2193, 0.2409]], "relaxed_in": "r²SCAN+rVV10", "starting_structure": "a measured one from the Crystallography Open Database"}, "values": {"band_gap_eV": 5.01, "gap_type": "direct", "valence_top_at": "zone-boundary point k = (0.5, 0, 0)", "conduction_bottom_at": "zone-boundary point k = (0.5, 0, 0)", "least_direct_gap_eV": 5.01, "band_gap_with_spin_orbit_eV": 5.01}, "ground_state": {"method": "r²SCAN+rVV10", "program": "dft", "energy_above_hull_meV_per_atom": 162, "band_gap_eV": 3.97, "magnetic_order": "none"}, "notes_on_the_results": {"notes": ["Spin–orbit coupling doesn't change the gap in r²SCAN on this structure, and so is taken not to change HSE06's.", "The remaining notes are on the crystal's structure and ground state.", "Its volume ends 8% smaller than in the measured structure from which it began. The calculation leaves out thermal and zero-point expansion."]}, "run_times": {"this_property": ["HSE06 single point with band energies (46 atoms, 18 k-points, bands at 7 k-points): 23 s on 16 vCPUs (AMD EPYC).", "r²SCAN single point, 2 runs (46 atoms): 5 s (36 k-points) and 18 s (120 k-points) on 16 vCPUs (AMD EPYC).", "r²SCAN single point with band energies, 3 runs (46 atoms, 36 k-points): from 10 s (bands at 30 k-points) to 19 s (bands at 130 k-points) on 16 vCPUs (AMD EPYC), summing to 41 s.", "r²SCAN+SOC single point with band energies (46 atoms, 36 k-points, with a search for the band edges over many further k-points): 28 s on 16 vCPUs (AMD EPYC).", "Together these used 31 vCPU-minutes.", "Of these, the runs added for a study of the band edges with spin–orbit coupling (methods run: r²SCAN, r²SCAN+SOC) used 25 vCPU-minutes.", "A calculation may also rest on runs that weren't added for it."]}}